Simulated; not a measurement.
{"formula": "Ta3S8Br6", "space_group": "P-1", "property": "electric field gradients and quadrupole couplings", "method": {"name": "r²SCAN+rVV10", "program": "dft", "known_error": "In our tests on 74 crystals, 83 quadrupole couplings of various elements lay typically 10% from the measured ones, and within 25% four times in five, though small ones can be far off."}, "notes": ["The gradients are for atoms at rest. Vzz is the tensor's principal value of largest size. A coupling is the size of eQVzz/h, for the isotope's tabulated quadrupole moment Q (Stone, IAEA, INDC(NDS)-0833, 2021). A site's number counts its element's sites in the structure's order.", "Spin–orbit coupling is left out, which can move the gradients at and beside Ta. In our tests it moved some heavy elements' by next to nothing, and Bi's in Bi₂Se₃ by over half."], "caution": "The crystal's structure or ground state is in some doubt; see the notes after the results.", "values": {"sites": {"Ta1": {"Vzz_1e21_V_per_m2": 5.54, "asymmetry": 0.45, "isotope": "181Ta", "quadrupole_coupling_size_MHz": 425, "highest_NQR_line_MHz": 89.1}, "Ta2": {"Vzz_1e21_V_per_m2": -12.5, "asymmetry": 0.25, "isotope": "181Ta", "quadrupole_coupling_size_MHz": 959, "highest_NQR_line_MHz": 204}, "Ta3": {"Vzz_1e21_V_per_m2": 8.07, "asymmetry": 0.13, "isotope": "181Ta", "quadrupole_coupling_size_MHz": 618, "highest_NQR_line_MHz": 132}, "S1": {"Vzz_1e21_V_per_m2": 20.7, "asymmetry": 0.18, "isotope": "33S", "quadrupole_coupling_size_MHz": 34.7, "highest_NQR_line_MHz": 17.5}, "S2": {"Vzz_1e21_V_per_m2": 21.7, "asymmetry": 0.07, "isotope": "33S", "quadrupole_coupling_size_MHz": 36.5, "highest_NQR_line_MHz": 18.3}, "S3": {"Vzz_1e21_V_per_m2": 20.7, "asymmetry": 0.08, "isotope": "33S", "quadrupole_coupling_size_MHz": 34.7, "highest_NQR_line_MHz": 17.3}, "S4": {"Vzz_1e21_V_per_m2": 21.5, "asymmetry": 0.07, "isotope": "33S", "quadrupole_coupling_size_MHz": 36.0, "highest_NQR_line_MHz": 18.0}, "S5": {"Vzz_1e21_V_per_m2": 18.8, "asymmetry": 0.1, "isotope": "33S", "quadrupole_coupling_size_MHz": 31.5, "highest_NQR_line_MHz": 15.8}, "S6": {"Vzz_1e21_V_per_m2": 21.0, "asymmetry": 0.06, "isotope": "33S", "quadrupole_coupling_size_MHz": 35.3, "highest_NQR_line_MHz": 17.7}, "S7": {"Vzz_1e21_V_per_m2": 19.5, "asymmetry": 0.1, "isotope": "33S", "quadrupole_coupling_size_MHz": 32.7, "highest_NQR_line_MHz": 16.4}, "S8": {"Vzz_1e21_V_per_m2": 18.5, "asymmetry": 0.03, "isotope": "33S", "quadrupole_coupling_size_MHz": 31.1, "highest_NQR_line_MHz": 15.6}, "Br1": {"Vzz_1e21_V_per_m2": 18.6, "asymmetry": 0.58, "Vzz_axis": "towards a neighbouring Ta", "isotope": "79Br", "quadrupole_coupling_size_MHz": 139, "highest_NQR_line_MHz": 73.2}, "Br2": {"Vzz_1e21_V_per_m2": 18.6, "asymmetry": 0.32, "Vzz_axis": "towards a neighbouring Ta", "isotope": "79Br", "quadrupole_coupling_size_MHz": 139, "highest_NQR_line_MHz": 70.7}, "Br3": {"Vzz_1e21_V_per_m2": 18.1, "asymmetry": 0.23, "Vzz_axis": "towards a neighbouring Ta", "isotope": "79Br", "quadrupole_coupling_size_MHz": 135, "highest_NQR_line_MHz": 68.1}, "Br4": {"Vzz_1e21_V_per_m2": 20.3, "asymmetry": 0.3, "Vzz_axis": "towards a neighbouring Ta", "isotope": "79Br", "quadrupole_coupling_size_MHz": 152, "highest_NQR_line_MHz": 77.0}, "Br5": {"Vzz_1e21_V_per_m2": 20.3, "asymmetry": 0.26, "Vzz_axis": "towards a neighbouring Ta", "isotope": "79Br", "quadrupole_coupling_size_MHz": 152, "highest_NQR_line_MHz": 76.8}, "Br6": {"Vzz_1e21_V_per_m2": 18.0, "asymmetry": 0.53, "Vzz_axis": "towards a neighbouring Ta", "isotope": "79Br", "quadrupole_coupling_size_MHz": 135, "highest_NQR_line_MHz": 70.4}}}, "structure": {"cell": {"a": 7.071, "b": 10.737, "c": 12.403, "alpha": 72.48, "beta": 79.2, "gamma": 84.37}, "sites": [["Ta", "2i", 0.0004, -0.0023, 0.1213], ["Ta", "2i", 0.001, -0.0022, 0.3723], ["Ta", "2i", 0.3764, 0.506, 0.7424], ["S", "2i", 0.0443, 0.1896, 0.444], ["S", "2i", 0.0583, 0.8057, 0.042], ["S", "2i", 0.2396, 0.0959, 0.1913], ["S", "2i", 0.2409, 0.0999, 0.7069], ["S", "2i", 0.2372, 0.8943, 0.747], ["S", "2i", 0.2457, 0.8915, 0.2575], ["S", "2i", 0.267, 0.0467, 0.4595], ["S", "2i", 0.2758, 0.9409, 0.9849], ["Br", "2i", 0.0541, 0.5888, 0.8278], ["Br", "2i", 0.2037, 0.3983, 0.6361], ["Br", "2i", 0.2993, 0.5748, 0.335], ["Br", "2i", 0.3551, 0.2954, 0.9059], ["Br", "2i", 0.4028, 0.7029, 0.5665], ["Br", "2i", 0.4712, 0.3856, 0.1471]], "relaxed_in": "r²SCAN+rVV10", "starting_structure": "a guess, made by putting other elements into another crystal's structure, and relaxing or resizing it with learned potentials"}, "ground_state": {"method": "r²SCAN+rVV10", "program": "dft", "energy_above_hull_meV_per_atom": 8, "magnetic_order": "none"}, "notes_on_the_results": {"notes": ["By Löwdin's projections, Br2's p orbital along the axis of Vzz holds 1.67 electrons, and the two across it 1.82 each on average; Br4's p orbital along the axis of Vzz holds 1.66 electrons, and the two across it 1.84 each on average; Br5's p orbital along the axis of Vzz holds 1.67 electrons, and the two across it 1.83 each on average. These counts move charge from anions to cations, so they compare only between sites with like neighbours, and to about 0.03 electron. In our tests an imbalance of under 0.2 electron followed the gradient poorly.", "The remaining notes are on the crystal's structure and ground state.", "In r²SCAN+rVV10, a gap as narrow as this crystal's is often half the real one, or less."]}, "run_times": {"this_property": ["r²SCAN+rVV10 single point with electric field gradients, 2 runs (34 atoms): 37 s (72 k-points) and 38 s (140 k-points) on 16 vCPUs (AMD EPYC).", "r²SCAN+rVV10 single point (34 atoms, 112 k-points): 58 s on 16 vCPUs (AMD EPYC).", "Together these used 35 vCPU-minutes."]}}